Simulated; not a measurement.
{"material": "amorphous Nd₀.₆Si₀.₄O₁.₇ on 4H-SiC", "family": "amorphous insulators on GaN and silicon carbide", "design": {"channel": "4H-SiC", "host": "Nd", "guest": "Si", "share": 0.4, "nitrogen": 0}, "what": "one periodic stack of amorphous Nd₀.₆Si₀.₄O₁.₇ and 4H-SiC(0001), with two interfaces", "formula": "Nd22C120H24O75Si135", "method": "Quenched from the melt with the learned potential PET-MAD, and partly relaxed in r²SCAN (our DFT code) with the channel's inner planes held. The barriers use this stack's line-up, HSE06 edges for the channel, and dielectric-dependent PBE0 edges for the vibrating glass. The channel is two mirrored halves, whose backs are capped with hydrogen and face each other across a gap.", "check_against_measurements": {"summary": "Barriers for holes were compared with 18 photoemission values from three groups, mostly of simple oxides on GaN. A change of insulator within one group's values was 0.63 eV off, against 1.03 eV for predicting no change, but among the metal oxides alone it was hardly better than predicting no change. Barriers for electrons failed the same check (1.6 eV off, no better than no change), and oxynitrides, the interface's own dipole and the other properties are unchecked.", "properties": {"barrier for holes": {"bar": "missed, with an error in a change of 0.63 eV, where 0.5 was allowed and predicting no change gives 1.03", "least_change_taken_as_resolved": "0.65 eV"}}, "failed": {"barrier for electrons": "an error in a change of 1.63 eV, against a bar of 0.50 and 1.60 for predicting no change"}}, "known_limit": "Against 12 measured cases on GaN and SiC, ten of this method's conduction edges were within about 0.8 eV, as often high as low. MgO's was about 3 eV too low, and that of an oxide of Al and Ti 1.5 eV too high. So a change in the barrier for electrons between insulators was no better than predicting none. Where our DFT code holds a lanthanide's 4f shell in the core, it uses pslibrary's PAW files with an added f projector. That projector was set by agreement with VASP, so a repeat in VASP isn't wholly independent.", "caveats": ["The learned potential treated Nd as La. DFT has Nd with its 4f shell in the core, so the edges leave out any 4f levels.", "By our own rule, a cell is partly crystallised if its cations' strongest Bragg peak is over half a perfect crystal's. Glassy ones have 0.15 to 0.4 of it, and some lie between.", "The hybrid's gaps of these glasses can miss those of real films by about 2 eV either way. Silica's is 9.9 eV against a measured 8.9 (Afanas'ev and Stesmans, 2000), and MgO's barriers on GaN are 2.3 eV for holes and 0.1 for electrons, against a measured 1.2 and 2.8 (Supardan and colleagues, 2019)."], "quench_ps": 13.8, "partly_crystallised": false, "strongest_bragg_peak_of_the_cations": 0.221, "barriers_ev": {"electrons": 0.806, "holes": 2.582}, "r2scan_gap_at_one_k_point_ev": 1.732, "largest_force_left_ev_angstrom": 0.09, "structure_from_learned_potential": {"lattice_angstrom": [[9.228, 5.328, 0.0], [-9.228, 5.328, 0.0], [0.0, 0.0, 46.051]], "sites_fractional": [["Si", 0.9998, 0.5002, 0.5956], ["Si", 0.1678, 0.8333, 0.5931], ["Si", 0.9991, 0.9977, 0.5933], ["Si", 0.1686, 0.3339, 0.5956], ["Si", 0.3346, 0.6694, 0.5955], ["Si", 0.3287, 0.1646, 0.5934], ["Si", 0.4989, 0.5006, 0.597], ["Si", 0.664, 0.834, 0.5963], ["Si", 0.5075, 0.0066, 0.5944], ["Si", 0.6651, 0.3288, 0.5955], ["Si", 0.8308, 0.6672, 0.5963], ["Si", 0.84, 0.169, 0.5957], ["C", 0.1663, 0.6663, 0.5816], ["C", 0.3362, 0.0012, 0.5809], ["C", 0.1646, 0.1663, 0.5805], ["C", 0.3342, 0.5017, 0.582], ["C", 0.5001, 0.836, 0.5817], ["C", 0.499, 0.3318, 0.5826], ["C", 0.6654, 0.6674, 0.5824], ["C", 0.833, 0.9997, 0.5821], ["C", 0.6735, 0.1697, 0.5811], ["C", 0.8307, 0.4988, 0.5828], ["C", 0.9987, 0.8307, 0.5808], ["C", 0.0024, 0.3352, 0.5817], ["Si", 0.1665, 0.6662, 0.5404], ["Si", 0.334, 0.0002, 0.54], ["Si", 0.1662, 0.1668, 0.5399], ["Si", 0.3337, 0.5005, 0.5409], ["Si", 0.4999, 0.8334, 0.5406], ["Si", 0.5, 0.3333, 0.5408], ["Si", 0.6661, 0.6667, 0.5411], ["Si", 0.833, 1.0, 0.5406], ["Si", 0.6683, 0.1674, 0.5402], ["Si", 0.8325, 0.4996, 0.541], ["Si", 0.999, 0.8322, 0.54], ["Si", 0.0005, 0.3337, 0.5407], ["C", 0.1667, 0.5, 0.5269], ["C", 0.3333, 0.8333, 0.5269], ["C", 0.1667, 1.0, 0.5269], ["C", 0.3333, 0.3333, 0.5269], ["C", 0.5, 0.6667, 0.5269], ["C", 0.5, 0.1667, 0.5269], ["C", 0.6667, 0.5, 0.5269], ["C", 0.8333, 0.8333, 0.5269], ["C", 0.6667, 1.0, 0.5269], ["C", 0.8333, 0.3333, 0.5269], ["C", 0.0, 0.6667, 0.5269], ["C", 0.0, 0.1667, 0.5269], ["Si", 0.1667, 0.5, 0.4857], ["Si", 0.3333, 0.8333, 0.4857], ["Si", 0.1667, 1.0, 0.4857], ["Si", 0.3333, 0.3333, 0.4857], ["Si", 0.5, 0.6667, 0.4857], ["Si", 0.5, 0.1667, 0.4857], ["Si", 0.6667, 0.5, 0.4857], ["Si", 0.8333, 0.8333, 0.4857], ["Si", 0.6667, 1.0, 0.4857], ["Si", 0.8333, 0.3333, 0.4857], ["Si", 0.0, 0.6667, 0.4857], ["Si", 0.0, 0.1667, 0.4857], ["C", 0.1667, 0.6667, 0.472], ["C", 0.3333, 0.0, 0.472], ["C", 0.1667, 0.1667, 0.472], ["C", 0.3333, 0.5, 0.472], ["C", 0.5, 0.8333, 0.472], ["C", 0.5, 0.3333, 0.472], ["C", 0.6667, 0.6667, 0.472], ["C", 0.8333, 0.0, 0.472], ["C", 0.6667, 0.1667, 0.472], ["C", 0.8333, 0.5, 0.472], ["C", 0.0, 0.8333, 0.472], ["C", 0.0, 0.3333, 0.472], ["Si", 0.1667, 0.6667, 0.431], ["Si", 0.3333, 0.0, 0.431], ["Si", 0.1667, 0.1667, 0.431], ["Si", 0.3333, 0.5, 0.431], ["Si", 0.5, 0.8333, 0.431], ["Si", 0.5, 0.3333, 0.431], ["Si", 0.6667, 0.6667, 0.431], ["Si", 0.8333, 0.0, 0.431], ["Si", 0.6667, 0.1667, 0.431], ["Si", 0.8333, 0.5, 0.431], ["Si", 0.0, 0.8333, 0.431], ["Si", 0.0, 0.3333, 0.431], ["C", 1.0, 0.5, 0.4175], ["C", 0.1667, 0.8333, 0.4175], ["C", 0.0, 0.0, 0.4175], ["C", 0.1667, 0.3333, 0.4175], ["C", 0.3333, 0.6667, 0.4175], ["C", 0.3333, 0.1667, 0.4175], ["C", 0.5, 0.5, 0.4175], ["C", 0.6667, 0.8333, 0.4175], ["C", 0.5, 1.0, 0.4175], ["C", 0.6667, 0.3333, 0.4175], ["C", 0.8333, 0.6667, 0.4175], ["C", 0.8333, 0.1667, 0.4175], ["Si", 1.0, 0.5, 0.3764], ["Si", 0.1667, 0.8333, 0.3764], ["Si", 0.0, 0.0, 0.3764], ["Si", 0.1667, 0.3333, 0.3764], ["Si", 0.3333, 0.6667, 0.3764], ["Si", 0.3333, 0.1667, 0.3764], ["Si", 0.5, 0.5, 0.3764], ["Si", 0.6667, 0.8333, 0.3764], ["Si", 0.5, 1.0, 0.3764], ["Si", 0.6667, 0.3333, 0.3764], ["Si", 0.8333, 0.6667, 0.3764], ["Si", 0.8333, 0.1667, 0.3764], ["C", 0.1667, 0.6667, 0.3627], ["C", 0.3333, 0.0, 0.3627], ["C", 0.1667, 0.1667, 0.3627], ["C", 0.3333, 0.5, 0.3627], ["C", 0.5, 0.8333, 0.3627], ["C", 0.5, 0.3333, 0.3627], ["C", 0.6667, 0.6667, 0.3627], ["C", 0.8333, 0.0, 0.3627], ["C", 0.6667, 0.1667, 0.3627], ["C", 0.8333, 0.5, 0.3627], ["C", 0.0, 0.8333, 0.3627], ["C", 0.0, 0.3333, 0.3627], ["H", 0.1667, 0.6667, 0.3395], ["H", 0.3333, 0.0, 0.3395], ["H", 0.1667, 0.1667, 0.3395], ["H", 0.3333, 0.5, 0.3395], ["H", 0.5, 0.8333, 0.3395], ["H", 0.5, 0.3333, 0.3395], ["H", 0.6667, 0.6667, 0.3395], ["H", 0.8333, 0.0, 0.3395], ["H", 0.6667, 0.1667, 0.3395], ["H", 0.8333, 0.5, 0.3395], ["H", 0.0, 0.8333, 0.3395], ["H", 0.0, 0.3333, 0.3395], ["Si", 0.0004, 0.5007, 0.0049], ["Si", 0.168, 0.8327, 0.9984], ["Si", 0.9988, 0.9994, 0.9985], ["Si", 0.1595, 0.328, 0.0009], ["Si", 0.3296, 0.6597, 0.9992], ["Si", 0.329, 0.1681, 0.9996], ["Si", 0.4974, 0.4987, 0.9997], ["Si", 0.6653, 0.8374, 0.9978], ["Si", 0.4981, 0.0031, 0.9983], ["Si", 0.6671, 0.3367, 0.0007], ["Si", 0.8375, 0.6691, 0.9992], ["Si", 0.8303, 0.1738, 0.9998], ["C", 0.1683, 0.6684, 0.014], ["C", 0.3315, 0.0005, 0.0128], ["C", 0.1626, 0.1642, 0.0142], ["C", 0.33, 0.4962, 0.0138], ["C", 0.4963, 0.8329, 0.0121], ["C", 0.499, 0.3338, 0.0138], ["C", 0.6677, 0.6689, 0.0123], ["C", 0.8324, 0.0039, 0.0123], ["C", 0.6629, 0.1677, 0.0138], ["C", 0.8329, 0.5023, 0.0146], ["C", 0.002, 0.8343, 0.013], ["C", 0.9975, 0.3332, 0.0153], ["Si", 0.1673, 0.6673, 0.055], ["Si", 0.3328, 1.0, 0.054], ["Si", 0.1658, 0.1658, 0.0546], ["Si", 0.3329, 0.4993, 0.0546], ["Si", 0.4994, 0.8333, 0.0537], ["Si", 0.4996, 0.3333, 0.0546], ["Si", 0.667, 0.6674, 0.0538], ["Si", 0.833, 0.0006, 0.0538], ["Si", 0.6653, 0.1661, 0.0545], ["Si", 0.8334, 0.5006, 0.0553], ["Si", 0.0005, 0.8339, 0.0541], ["Si", 0.9995, 0.333, 0.0556], ["C", 0.1667, 0.5, 0.0682], ["C", 0.3333, 0.8333, 0.0682], ["C", 0.1667, 1.0, 0.0682], ["C", 0.3333, 0.3333, 0.0682], ["C", 0.5, 0.6667, 0.0682], ["C", 0.5, 0.1667, 0.0682], ["C", 0.6667, 0.5, 0.0682], ["C", 0.8333, 0.8333, 0.0682], ["C", 0.6667, 1.0, 0.0682], ["C", 0.8333, 0.3333, 0.0682], ["C", 0.0, 0.6667, 0.0682], ["C", 0.0, 0.1667, 0.0682], ["Si", 0.1667, 0.5, 0.1094], ["Si", 0.3333, 0.8333, 0.1094], ["Si", 0.1667, 1.0, 0.1094], ["Si", 0.3333, 0.3333, 0.1094], ["Si", 0.5, 0.6667, 0.1094], ["Si", 0.5, 0.1667, 0.1094], ["Si", 0.6667, 0.5, 0.1094], ["Si", 0.8333, 0.8333, 0.1094], ["Si", 0.6667, 1.0, 0.1094], ["Si", 0.8333, 0.3333, 0.1094], ["Si", 0.0, 0.6667, 0.1094], ["Si", 0.0, 0.1667, 0.1094], ["C", 0.1667, 0.6667, 0.123], ["C", 0.3333, 0.0, 0.123], ["C", 0.1667, 0.1667, 0.123], ["C", 0.3333, 0.5, 0.123], ["C", 0.5, 0.8333, 0.123], ["C", 0.5, 0.3333, 0.123], ["C", 0.6667, 0.6667, 0.123], ["C", 0.8333, 0.0, 0.123], ["C", 0.6667, 0.1667, 0.123], ["C", 0.8333, 0.5, 0.123], ["C", 0.0, 0.8333, 0.123], ["C", 0.0, 0.3333, 0.123], ["Si", 0.1667, 0.6667, 0.164], ["Si", 0.3333, 0.0, 0.164], ["Si", 0.1667, 0.1667, 0.164], ["Si", 0.3333, 0.5, 0.164], ["Si", 0.5, 0.8333, 0.164], ["Si", 0.5, 0.3333, 0.164], ["Si", 0.6667, 0.6667, 0.164], ["Si", 0.8333, 0.0, 0.164], ["Si", 0.6667, 0.1667, 0.164], ["Si", 0.8333, 0.5, 0.164], ["Si", 0.0, 0.8333, 0.164], ["Si", 0.0, 0.3333, 0.164], ["C", 1.0, 0.5, 0.1776], ["C", 0.1667, 0.8333, 0.1776], ["C", 0.0, 0.0, 0.1776], ["C", 0.1667, 0.3333, 0.1776], ["C", 0.3333, 0.6667, 0.1776], ["C", 0.3333, 0.1667, 0.1776], ["C", 0.5, 0.5, 0.1776], ["C", 0.6667, 0.8333, 0.1776], ["C", 0.5, 1.0, 0.1776], ["C", 0.6667, 0.3333, 0.1776], ["C", 0.8333, 0.6667, 0.1776], ["C", 0.8333, 0.1667, 0.1776], ["Si", 1.0, 0.5, 0.2187], ["Si", 0.1667, 0.8333, 0.2187], ["Si", 0.0, 0.0, 0.2187], ["Si", 0.1667, 0.3333, 0.2187], ["Si", 0.3333, 0.6667, 0.2187], ["Si", 0.3333, 0.1667, 0.2187], ["Si", 0.5, 0.5, 0.2187], ["Si", 0.6667, 0.8333, 0.2187], ["Si", 0.5, 1.0, 0.2187], ["Si", 0.6667, 0.3333, 0.2187], ["Si", 0.8333, 0.6667, 0.2187], ["Si", 0.8333, 0.1667, 0.2187], ["C", 0.1667, 0.6667, 0.2324], ["C", 0.3333, 0.0, 0.2324], ["C", 0.1667, 0.1667, 0.2324], ["C", 0.3333, 0.5, 0.2324], ["C", 0.5, 0.8333, 0.2324], ["C", 0.5, 0.3333, 0.2324], ["C", 0.6667, 0.6667, 0.2324], ["C", 0.8333, 0.0, 0.2324], ["C", 0.6667, 0.1667, 0.2324], ["C", 0.8333, 0.5, 0.2324], ["C", 0.0, 0.8333, 0.2324], ["C", 0.0, 0.3333, 0.2324], ["H", 0.1667, 0.6667, 0.2556], ["H", 0.3333, 0.0, 0.2556], ["H", 0.1667, 0.1667, 0.2556], ["H", 0.3333, 0.5, 0.2556], ["H", 0.5, 0.8333, 0.2556], ["H", 0.5, 0.3333, 0.2556], ["H", 0.6667, 0.6667, 0.2556], ["H", 0.8333, 0.0, 0.2556], ["H", 0.6667, 0.1667, 0.2556], ["H", 0.8333, 0.5, 0.2556], ["H", 0.0, 0.8333, 0.2556], ["H", 0.0, 0.3333, 0.2556], ["O", 0.6197, 0.491, 0.8136], ["O", 0.5754, 0.1755, 0.8563], ["Nd", 0.4207, 0.56, 0.8098], ["Si", 0.6053, 0.9793, 0.8006], ["Nd", 0.4255, 0.8597, 0.6685], ["O", 0.0235, 0.336, 0.752], ["O", 0.1265, 0.6994, 0.8259], ["Si", 0.2254, 0.1938, 0.8322], ["Si", 0.7218, 0.5407, 0.7846], ["O", 0.6965, 0.6675, 0.768], ["O", 0.8304, 0.67, 0.6319], ["O", 0.3258, 0.1774, 0.9648], ["Nd", 0.088, 0.5024, 0.8643], ["Nd", 0.8425, 0.9397, 0.8588], ["O", 0.1391, 0.9706, 0.6761], ["Si", 0.7565, 0.8432, 0.7774], ["O", 0.625, 0.552, 0.6905], ["Nd", 0.3679, 0.8142, 0.9306], ["O", 0.1086, 0.1046, 0.7699], ["Nd", 0.5018, 0.2198, 0.9325], ["O", 0.4902, 0.4954, 0.9645], ["O", 0.2246, 0.0497, 0.8174], ["O", 0.1524, 0.1659, 0.9103], ["O", 0.1643, 0.7198, 0.6835], ["O", 0.3416, 0.5852, 0.8551], ["Si", 0.0581, 0.6891, 0.7944], ["O", 0.3323, 0.6791, 0.6309], ["O", 0.5363, 0.7628, 0.6953], ["O", 0.451, 0.9541, 0.8109], ["O", 0.6827, 0.0944, 0.6744], ["O", 0.0566, 0.3995, 0.9109], ["Nd", 0.3051, 0.897, 0.8559], ["O", 0.9358, 0.7359, 0.6986], ["O", 0.8434, 0.8891, 0.9086], ["O", 0.9999, 0.5021, 0.631], ["O", 0.8531, 0.6118, 0.9057], ["Nd", 0.9066, 0.4625, 0.9379], ["O", 0.1811, 0.7199, 0.8926], ["O", 0.9383, 0.318, 0.6839], ["Nd", 0.0964, 0.1846, 0.7201], ["O", 0.4989, 0.0693, 0.7268], ["O", 0.4334, 0.0951, 0.6703], ["O", 0.4872, 0.8562, 0.8755], ["O", 0.7223, 0.2978, 0.9036], ["O", 0.1287, 0.427, 0.8049], ["O", 0.8215, 0.9657, 0.7529], ["Nd", 0.4892, 0.5834, 0.7247], ["O", 0.2966, 0.1425, 0.6294], ["Si", 0.5968, 0.1747, 0.6578], ["Si", 0.4781, 0.7005, 0.8756], ["O", 0.3293, 0.1983, 0.7188], ["O", 0.8523, 0.6651, 0.9638], ["Si", 0.2116, 0.0957, 0.8875], ["O", 0.3125, 0.6379, 0.964], ["O", 0.1733, 0.8557, 0.629], ["O", 0.6645, 0.3111, 0.6848], ["O", 0.8005, 0.1222, 0.8809], ["O", 0.8334, 0.206, 0.9652], ["O", 0.5927, 0.8269, 0.7867], ["O", 0.3394, 0.08, 0.7676], ["Nd", 0.6868, 0.4847, 0.8705], ["O", 0.8829, 0.5998, 0.7964], ["O", 0.3127, 0.2124, 0.8625], ["Si", 0.8571, 0.1625, 0.6666], ["O", 0.6572, 0.3103, 0.6323], ["O", 0.8563, 0.175, 0.6315], ["Si", 0.1091, 0.826, 0.6963], ["Nd", 0.7262, 0.2379, 0.7297], ["Si", 0.3504, 0.0689, 0.7315], ["Nd", 0.9135, 0.1159, 0.9302], ["Nd", 0.757, 0.7955, 0.6703], ["O", 0.3069, 0.0315, 0.9031], ["O", 0.1722, 0.8174, 0.9629], ["Nd", 0.4365, 0.3335, 0.6703], ["O", 0.8413, 0.3689, 0.8528], ["O", 0.1323, 0.312, 0.9663], ["Nd", 0.5283, 0.2178, 0.8054], ["O", 0.0673, 0.1707, 0.8374], ["O", 0.496, 0.0127, 0.9628], ["O", 0.6841, 0.3548, 0.9655], ["O", 0.9956, 0.9901, 0.9633], ["O", 0.6694, 0.3971, 0.7646], ["O", 0.73, 0.0343, 0.825], ["O", 0.0131, 0.9882, 0.6293], ["Si", 0.1405, 0.4782, 0.7712], ["O", 0.1709, 0.3304, 0.6308], ["O", 0.4949, 0.4909, 0.6318], ["Si", 0.7328, 0.2235, 0.8724], ["Nd", 0.0351, 0.8493, 0.926], ["O", 0.447, 0.6513, 0.9095], ["Nd", 0.1772, 0.4899, 0.6629], ["Si", 0.158, 0.9906, 0.6416], ["O", 0.6592, 0.8412, 0.6314], ["Nd", 0.6691, 0.6671, 0.9323], ["O", 0.5333, 0.0332, 0.6295], ["O", 0.3082, 0.5361, 0.7622], ["O", 0.856, 0.8858, 0.8058], ["Si", 0.1783, 0.0141, 0.7828], ["O", 0.0932, 0.8422, 0.7802], ["O", 0.6635, 0.8421, 0.9626], ["Nd", 0.8546, 0.5268, 0.6671], ["O", 0.1019, 0.6078, 0.7695], ["O", 0.9109, 0.0623, 0.6821], ["O", 0.2779, 0.4026, 0.6982], ["O", 0.3378, 0.3184, 0.8111], ["Nd", 0.9402, 0.1665, 0.7947], ["O", 0.0835, 0.9515, 0.8723], ["O", 0.6185, 0.6941, 0.8629], ["Nd", 0.2877, 0.4129, 0.93], ["O", 0.2073, 0.9121, 0.7244], ["O", 0.6755, 0.1243, 0.7789], ["O", 0.5235, 0.4247, 0.906]]}, "structure_after_r2scan": {"lattice_angstrom": [[9.228, 5.328, 0.0], [-9.228, 5.328, 0.0], [0.0, 0.0, 46.051]], "sites_fractional": [["Si", 0.0009, 0.5009, 0.5961], ["Si", 0.1683, 0.8342, 0.5933], ["Si", 0.9998, 0.9982, 0.5935], ["Si", 0.1688, 0.3347, 0.5957], ["Si", 0.3354, 0.6695, 0.5958], ["Si", 0.3297, 0.166, 0.5935], ["Si", 0.4995, 0.4996, 0.5973], ["Si", 0.6647, 0.8337, 0.5968], ["Si", 0.5084, 0.0068, 0.5943], ["Si", 0.6658, 0.329, 0.5955], ["Si", 0.8311, 0.667, 0.5966], ["Si", 0.841, 0.1689, 0.5959], ["C", 0.1672, 0.6671, 0.5819], ["C", 0.3372, 0.0022, 0.5811], ["C", 0.1652, 0.1671, 0.5807], ["C", 0.3352, 0.502, 0.5822], ["C", 0.5009, 0.8359, 0.5819], ["C", 0.5, 0.3319, 0.5826], ["C", 0.6658, 0.6672, 0.5827], ["C", 0.8335, 0.9996, 0.5823], ["C", 0.6743, 0.1701, 0.5813], ["C", 0.8317, 0.4993, 0.5831], ["C", 0.999, 0.831, 0.581], ["C", 0.0025, 0.3355, 0.5819], ["Si", 0.1667, 0.6663, 0.5406], ["Si", 0.3343, 0.0004, 0.5401], ["Si", 0.1662, 0.1671, 0.54], ["Si", 0.3339, 0.5006, 0.541], ["Si", 0.5, 0.8333, 0.5408], ["Si", 0.5, 0.3332, 0.5408], ["Si", 0.6662, 0.6667, 0.5413], ["Si", 0.8331, 0.9998, 0.5408], ["Si", 0.6687, 0.1676, 0.5403], ["Si", 0.8327, 0.4997, 0.5411], ["Si", 0.999, 0.8322, 0.5402], ["Si", 0.0004, 0.3337, 0.5408], ["C", 0.1667, 0.5, 0.5269], ["C", 0.3333, 0.8333, 0.5269], ["C", 0.1667, 1.0, 0.5269], ["C", 0.3333, 0.3333, 0.5269], ["C", 0.5, 0.6667, 0.5269], ["C", 0.5, 0.1667, 0.5269], ["C", 0.6667, 0.5, 0.5269], ["C", 0.8333, 0.8333, 0.5269], ["C", 0.6667, 1.0, 0.5269], ["C", 0.8333, 0.3333, 0.5269], ["C", 0.0, 0.6667, 0.5269], ["C", 0.0, 0.1667, 0.5269], ["Si", 0.1667, 0.5, 0.4857], ["Si", 0.3333, 0.8333, 0.4857], ["Si", 0.1667, 1.0, 0.4857], ["Si", 0.3333, 0.3333, 0.4857], ["Si", 0.5, 0.6667, 0.4857], ["Si", 0.5, 0.1667, 0.4857], ["Si", 0.6667, 0.5, 0.4857], ["Si", 0.8333, 0.8333, 0.4857], ["Si", 0.6667, 1.0, 0.4857], ["Si", 0.8333, 0.3333, 0.4857], ["Si", 0.0, 0.6667, 0.4857], ["Si", 0.0, 0.1667, 0.4857], ["C", 0.1667, 0.6667, 0.472], ["C", 0.3333, 0.0, 0.472], ["C", 0.1667, 0.1667, 0.472], ["C", 0.3333, 0.5, 0.472], ["C", 0.5, 0.8333, 0.472], ["C", 0.5, 0.3333, 0.472], ["C", 0.6667, 0.6667, 0.472], ["C", 0.8333, 0.0, 0.472], ["C", 0.6667, 0.1667, 0.472], ["C", 0.8333, 0.5, 0.472], ["C", 0.0, 0.8333, 0.472], ["C", 0.0, 0.3333, 0.472], ["Si", 0.1667, 0.6667, 0.431], ["Si", 0.3333, 0.0, 0.431], ["Si", 0.1667, 0.1667, 0.431], ["Si", 0.3333, 0.5, 0.431], ["Si", 0.5, 0.8333, 0.431], ["Si", 0.5, 0.3333, 0.431], ["Si", 0.6667, 0.6667, 0.431], ["Si", 0.8333, 0.0, 0.431], ["Si", 0.6667, 0.1667, 0.431], ["Si", 0.8333, 0.5, 0.431], ["Si", 0.0, 0.8333, 0.431], ["Si", 0.0, 0.3333, 0.431], ["C", 1.0, 0.5, 0.4175], ["C", 0.1667, 0.8333, 0.4175], ["C", 0.0, 0.0, 0.4175], ["C", 0.1667, 0.3333, 0.4175], ["C", 0.3333, 0.6667, 0.4175], ["C", 0.3333, 0.1667, 0.4175], ["C", 0.5, 0.5, 0.4175], ["C", 0.6667, 0.8333, 0.4175], ["C", 0.5, 1.0, 0.4175], ["C", 0.6667, 0.3333, 0.4175], ["C", 0.8333, 0.6667, 0.4175], ["C", 0.8333, 0.1667, 0.4175], ["Si", 1.0, 0.5, 0.3764], ["Si", 0.1667, 0.8333, 0.3764], ["Si", 0.0, 0.0, 0.3764], ["Si", 0.1667, 0.3333, 0.3764], ["Si", 0.3333, 0.6667, 0.3764], ["Si", 0.3333, 0.1667, 0.3764], ["Si", 0.5, 0.5, 0.3764], ["Si", 0.6667, 0.8333, 0.3764], ["Si", 0.5, 1.0, 0.3764], ["Si", 0.6667, 0.3333, 0.3764], ["Si", 0.8333, 0.6667, 0.3764], ["Si", 0.8333, 0.1667, 0.3764], ["C", 0.1667, 0.6667, 0.3627], ["C", 0.3333, 0.0, 0.3627], ["C", 0.1667, 0.1667, 0.3627], ["C", 0.3333, 0.5, 0.3627], ["C", 0.5, 0.8333, 0.3627], ["C", 0.5, 0.3333, 0.3627], ["C", 0.6667, 0.6667, 0.3627], ["C", 0.8333, 0.0, 0.3627], ["C", 0.6667, 0.1667, 0.3627], ["C", 0.8333, 0.5, 0.3627], ["C", 0.0, 0.8333, 0.3627], ["C", 0.0, 0.3333, 0.3627], ["H", 0.1667, 0.6667, 0.3395], ["H", 0.3333, 0.0, 0.3395], ["H", 0.1667, 0.1667, 0.3395], ["H", 0.3333, 0.5, 0.3395], ["H", 0.5, 0.8333, 0.3395], ["H", 0.5, 0.3333, 0.3395], ["H", 0.6667, 0.6667, 0.3395], ["H", 0.8333, 0.0, 0.3395], ["H", 0.6667, 0.1667, 0.3395], ["H", 0.8333, 0.5, 0.3395], ["H", 0.0, 0.8333, 0.3395], ["H", 0.0, 0.3333, 0.3395], ["Si", 0.0009, 0.5, 0.0096], ["Si", 0.1668, 0.8318, 0.9979], ["Si", 0.9998, 0.9976, 0.998], ["Si", 0.1604, 0.326, 0.0007], ["Si", 0.3294, 0.6569, 0.9991], ["Si", 0.3302, 0.1697, 0.9993], ["Si", 0.4989, 0.4994, 0.9999], ["Si", 0.6645, 0.8336, 0.9971], ["Si", 0.4962, 0.9987, 0.9978], ["Si", 0.6644, 0.3322, 0.0004], ["Si", 0.8361, 0.6688, 0.9986], ["Si", 0.8287, 0.1699, 0.9989], ["C", 0.1682, 0.6674, 0.0138], ["C", 0.331, 0.9998, 0.0121], ["C", 0.1629, 0.1628, 0.014], ["C", 0.3298, 0.4945, 0.0138], ["C", 0.496, 0.8304, 0.0118], ["C", 0.4998, 0.3338, 0.0138], ["C", 0.6681, 0.6679, 0.0124], ["C", 0.8325, 0.0018, 0.0115], ["C", 0.6622, 0.1645, 0.0132], ["C", 0.8327, 0.5003, 0.0137], ["C", 0.0012, 0.8322, 0.0126], ["C", 0.9968, 0.3314, 0.0148], ["Si", 0.168, 0.668, 0.0555], ["Si", 0.3326, 0.0002, 0.0536], ["Si", 0.1663, 0.1655, 0.0544], ["Si", 0.3333, 0.4989, 0.0545], ["Si", 0.4997, 0.8328, 0.0535], ["Si", 0.4994, 0.3328, 0.0544], ["Si", 0.6673, 0.6677, 0.0537], ["Si", 0.8327, 0.0, 0.0534], ["Si", 0.6647, 0.1649, 0.0542], ["Si", 0.8324, 0.5002, 0.0556], ["Si", 0.0005, 0.834, 0.0539], ["Si", 0.9994, 0.3319, 0.0559], ["C", 0.1667, 0.5, 0.0682], ["C", 0.3333, 0.8333, 0.0682], ["C", 0.1667, 1.0, 0.0682], ["C", 0.3333, 0.3333, 0.0682], ["C", 0.5, 0.6667, 0.0682], ["C", 0.5, 0.1667, 0.0682], ["C", 0.6667, 0.5, 0.0682], ["C", 0.8333, 0.8333, 0.0682], ["C", 0.6667, 1.0, 0.0682], ["C", 0.8333, 0.3333, 0.0682], ["C", 0.0, 0.6667, 0.0682], ["C", 0.0, 0.1667, 0.0682], ["Si", 0.1667, 0.5, 0.1094], ["Si", 0.3333, 0.8333, 0.1094], ["Si", 0.1667, 1.0, 0.1094], ["Si", 0.3333, 0.3333, 0.1094], ["Si", 0.5, 0.6667, 0.1094], ["Si", 0.5, 0.1667, 0.1094], ["Si", 0.6667, 0.5, 0.1094], ["Si", 0.8333, 0.8333, 0.1094], ["Si", 0.6667, 1.0, 0.1094], ["Si", 0.8333, 0.3333, 0.1094], ["Si", 0.0, 0.6667, 0.1094], ["Si", 0.0, 0.1667, 0.1094], ["C", 0.1667, 0.6667, 0.123], ["C", 0.3333, 0.0, 0.123], ["C", 0.1667, 0.1667, 0.123], ["C", 0.3333, 0.5, 0.123], ["C", 0.5, 0.8333, 0.123], ["C", 0.5, 0.3333, 0.123], ["C", 0.6667, 0.6667, 0.123], ["C", 0.8333, 0.0, 0.123], ["C", 0.6667, 0.1667, 0.123], ["C", 0.8333, 0.5, 0.123], ["C", 0.0, 0.8333, 0.123], ["C", 0.0, 0.3333, 0.123], ["Si", 0.1667, 0.6667, 0.164], ["Si", 0.3333, 0.0, 0.164], ["Si", 0.1667, 0.1667, 0.164], ["Si", 0.3333, 0.5, 0.164], ["Si", 0.5, 0.8333, 0.164], ["Si", 0.5, 0.3333, 0.164], ["Si", 0.6667, 0.6667, 0.164], ["Si", 0.8333, 0.0, 0.164], ["Si", 0.6667, 0.1667, 0.164], ["Si", 0.8333, 0.5, 0.164], ["Si", 0.0, 0.8333, 0.164], ["Si", 0.0, 0.3333, 0.164], ["C", 1.0, 0.5, 0.1776], ["C", 0.1667, 0.8333, 0.1776], ["C", 0.0, 0.0, 0.1776], ["C", 0.1667, 0.3333, 0.1776], ["C", 0.3333, 0.6667, 0.1776], ["C", 0.3333, 0.1667, 0.1776], ["C", 0.5, 0.5, 0.1776], ["C", 0.6667, 0.8333, 0.1776], ["C", 0.5, 1.0, 0.1776], ["C", 0.6667, 0.3333, 0.1776], ["C", 0.8333, 0.6667, 0.1776], ["C", 0.8333, 0.1667, 0.1776], ["Si", 1.0, 0.5, 0.2187], ["Si", 0.1667, 0.8333, 0.2187], ["Si", 0.0, 0.0, 0.2187], ["Si", 0.1667, 0.3333, 0.2187], ["Si", 0.3333, 0.6667, 0.2187], ["Si", 0.3333, 0.1667, 0.2187], ["Si", 0.5, 0.5, 0.2187], ["Si", 0.6667, 0.8333, 0.2187], ["Si", 0.5, 1.0, 0.2187], ["Si", 0.6667, 0.3333, 0.2187], ["Si", 0.8333, 0.6667, 0.2187], ["Si", 0.8333, 0.1667, 0.2187], ["C", 0.1667, 0.6667, 0.2324], ["C", 0.3333, 0.0, 0.2324], ["C", 0.1667, 0.1667, 0.2324], ["C", 0.3333, 0.5, 0.2324], ["C", 0.5, 0.8333, 0.2324], ["C", 0.5, 0.3333, 0.2324], ["C", 0.6667, 0.6667, 0.2324], ["C", 0.8333, 0.0, 0.2324], ["C", 0.6667, 0.1667, 0.2324], ["C", 0.8333, 0.5, 0.2324], ["C", 0.0, 0.8333, 0.2324], ["C", 0.0, 0.3333, 0.2324], ["H", 0.1667, 0.6667, 0.2556], ["H", 0.3333, 0.0, 0.2556], ["H", 0.1667, 0.1667, 0.2556], ["H", 0.3333, 0.5, 0.2556], ["H", 0.5, 0.8333, 0.2556], ["H", 0.5, 0.3333, 0.2556], ["H", 0.6667, 0.6667, 0.2556], ["H", 0.8333, 0.0, 0.2556], ["H", 0.6667, 0.1667, 0.2556], ["H", 0.8333, 0.5, 0.2556], ["H", 0.0, 0.8333, 0.2556], ["H", 0.0, 0.3333, 0.2556], ["O", 0.6244, 0.4607, 0.817], ["O", 0.5923, 0.1779, 0.8549], ["Nd", 0.4149, 0.5264, 0.8095], ["Si", 0.6083, 0.9602, 0.8021], ["Nd", 0.4436, 0.8612, 0.6668], ["O", 0.035, 0.3075, 0.7514], ["O", 0.1328, 0.6798, 0.8266], ["Si", 0.2269, 0.1639, 0.8307], ["Si", 0.7206, 0.5122, 0.7872], ["O", 0.6777, 0.6301, 0.7716], ["O", 0.8292, 0.6679, 0.6324], ["O", 0.3327, 0.1896, 0.9643], ["Nd", 0.0981, 0.4968, 0.8675], ["Nd", 0.8457, 0.9265, 0.8599], ["O", 0.1441, 0.9746, 0.6763], ["Si", 0.7448, 0.8057, 0.7828], ["O", 0.6347, 0.5513, 0.6901], ["Nd", 0.3627, 0.801, 0.9307], ["O", 0.1098, 0.074, 0.7685], ["Nd", 0.4991, 0.2008, 0.9334], ["O", 0.4949, 0.5019, 0.9647], ["O", 0.2298, 0.0206, 0.8165], ["O", 0.1622, 0.1636, 0.9094], ["O", 0.1942, 0.7336, 0.6828], ["O", 0.3474, 0.571, 0.8541], ["Si", 0.0623, 0.6629, 0.7947], ["O", 0.3342, 0.678, 0.6315], ["O", 0.5519, 0.7665, 0.6947], ["O", 0.4589, 0.9421, 0.8143], ["O", 0.6886, 0.0948, 0.6747], ["O", 0.0523, 0.3844, 0.9121], ["Nd", 0.2999, 0.8792, 0.8561], ["O", 0.9469, 0.7267, 0.695], ["O", 0.8489, 0.8829, 0.9099], ["O", 0.003, 0.5038, 0.6316], ["O", 0.8446, 0.5954, 0.9063], ["Nd", 0.8911, 0.4395, 0.9364], ["O", 0.1758, 0.7075, 0.894], ["O", 0.9433, 0.325, 0.6827], ["Nd", 0.1171, 0.1813, 0.7192], ["O", 0.4977, 0.0497, 0.7245], ["O", 0.4353, 0.0919, 0.6699], ["O", 0.4776, 0.8385, 0.8768], ["O", 0.7154, 0.2785, 0.9046], ["O", 0.1396, 0.3948, 0.8045], ["O", 0.8122, 0.9287, 0.7587], ["Nd", 0.4976, 0.5846, 0.7233], ["O", 0.2993, 0.147, 0.6298], ["Si", 0.5995, 0.1726, 0.6579], ["Si", 0.4761, 0.6855, 0.8763], ["O", 0.3443, 0.1973, 0.719], ["O", 0.8471, 0.6608, 0.963], ["Si", 0.2152, 0.0813, 0.8881], ["O", 0.3068, 0.6316, 0.9641], ["O", 0.1741, 0.8583, 0.6291], ["O", 0.6642, 0.3071, 0.6855], ["O", 0.8055, 0.1105, 0.8813], ["O", 0.8354, 0.2017, 0.964], ["O", 0.5831, 0.7956, 0.7917], ["O", 0.3477, 0.0626, 0.7669], ["Nd", 0.676, 0.458, 0.8718], ["O", 0.8867, 0.5782, 0.7959], ["O", 0.3137, 0.1867, 0.8614], ["Si", 0.864, 0.1651, 0.6669], ["O", 0.6591, 0.3107, 0.6327], ["O", 0.859, 0.1726, 0.6317], ["Si", 0.1205, 0.8257, 0.6944], ["Nd", 0.7174, 0.2244, 0.7306], ["Si", 0.3556, 0.0598, 0.7306], ["Nd", 0.9298, 0.1146, 0.9305], ["Nd", 0.763, 0.7918, 0.6693], ["O", 0.3111, 0.0174, 0.9037], ["O", 0.1706, 0.8118, 0.9624], ["Nd", 0.4462, 0.333, 0.6703], ["O", 0.8571, 0.371, 0.8571], ["O", 0.1302, 0.3063, 0.9663], ["Nd", 0.5256, 0.1932, 0.8057], ["O", 0.0662, 0.1351, 0.8348], ["O", 0.4908, 0.0029, 0.962], ["O", 0.6794, 0.3468, 0.9651], ["O", 0.0009, 0.987, 0.9628], ["O", 0.6684, 0.369, 0.7667], ["O", 0.7446, 0.0202, 0.8241], ["O", 0.0147, 0.9895, 0.6296], ["Si", 0.1485, 0.4501, 0.7713], ["O", 0.1703, 0.3336, 0.631], ["O", 0.4952, 0.4858, 0.6321], ["Si", 0.7428, 0.2165, 0.8729], ["Nd", 0.0261, 0.828, 0.9255], ["O", 0.4357, 0.6322, 0.9101], ["Nd", 0.1798, 0.4909, 0.6624], ["Si", 0.1613, 0.9941, 0.6417], ["O", 0.66, 0.8391, 0.632], ["Nd", 0.6661, 0.6606, 0.9309], ["O", 0.5392, 0.0332, 0.6295], ["O", 0.318, 0.5143, 0.762], ["O", 0.8441, 0.8384, 0.8109], ["Si", 0.1842, 0.9871, 0.7814], ["O", 0.1036, 0.8153, 0.7793], ["O", 0.661, 0.8316, 0.9619], ["Nd", 0.8504, 0.518, 0.666], ["O", 0.1038, 0.5755, 0.7708], ["O", 0.9187, 0.0665, 0.6835], ["O", 0.2907, 0.4027, 0.697], ["O", 0.3427, 0.2879, 0.8098], ["Nd", 0.9455, 0.1322, 0.7925], ["O", 0.0838, 0.935, 0.874], ["O", 0.6252, 0.6851, 0.8675], ["Nd", 0.2993, 0.3995, 0.9323], ["O", 0.2027, 0.9106, 0.7241], ["O", 0.6702, 0.098, 0.7785], ["O", 0.5147, 0.4026, 0.908]]}, "definitions": "The barrier for holes is the channel's valence edge less the insulator's, and that for electrons is the insulator's conduction edge less the channel's. By our own rule, the glass's valence edge passes over one filled level for every 20 anions, which in oxides usually puts it 0.2 to 0.7 eV under the highest, and with nitrogen can put it further. Its conduction edge passes over up to as many empty levels that are spread over fewer than ten atoms.", "run_times": ["r²SCAN and HSE06 on the channel's crystal in our DFT code (8 atoms): 8 s on 16 vCPUs (Intel Xeon).", "melt, quench and vibrations of the glass with PET-MAD, 6 runs (100 atoms): 1,886 to 2,344 s each on 4 vCPUs (AMD EPYC).", "r²SCAN relaxation of the glass in our DFT code, 6 runs (100 atoms): 106 to 655 s each on 16 vCPUs (AMD EPYC, Intel Xeon).", "levels of the glass in our DFT code, once with HSE06 and twice with dielectric-dependent PBE0, 6 runs (100 atoms): 160 to 350 s each on 16 vCPUs (AMD EPYC, Intel Xeon).", "melt and quench of the insulator on the channel with PET-MAD, 10 runs (280 atoms): 775 to 2,357 s each on 16 vCPUs (AMD EPYC, Intel Xeon).", "r²SCAN relaxation of the stack in our DFT code, 10 runs (376 atoms): 218 to 390 s each on 16 vCPUs (AMD EPYC, Intel Xeon)."]}